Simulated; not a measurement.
{"material": "amorphous La₂Hf₂O₇", "defect": "Ge in place of Hf", "method": "These results are calculated by density functional theory, in the hybrid HSE06 unless a key names another functional. The film is modelled by 6 periodic cells, with no surface, which were chosen from 8 for a low energy and a wide gap. First the learned potential PET-MAD-S 1.6 quenched them from the melt at about 80 K/ps, with springs to keep hot anions from pairing. r²SCAN then aged each by keeping whichever of over 100 local disturbances lowered it, and r²SCAN+rVV10 relaxed it to zero stress. Plain r²SCAN then relaxed its atoms once more. Each site is a random Hf atom of a cell. The film only relaxes about the defect, and isn't melted or annealed with it, so an impurity that was there during growth may be bonded otherwise. Our plane-wave PAW DFT code relaxed each charge at fixed volume and spin, first in r²SCAN (500 eV) from distorted starts and from the neighbouring charges' structures, and then in HSE06 (450 eV) from the best of those, at Γ. Spin–orbit coupling and zero-point motion are left out. Charged cells have Kumagai and Oba's correction, and vertical levels that of Gake et al., both in our own code, with the film's dielectric constants from perturbation theory in r²SCAN, at Γ in one to three of its cells.", "known_error": "In our tests, mostly on vacancies, H and main-group guests in oxides and nitrides, a site's thermodynamic level in HSE06 moved by 0.05 eV in VASP at the same structures (root mean square), by 0.2 in a cell four times as large, and by 0.2 with 60% more starts, which moved a mean of six sites by 0.1. Most hardly moved, and a few by 1 eV or more. Those starts moved HSE06's vertical levels by 0.4 eV, and formation energies in both HSE06 and r²SCAN by 0.2, apart from two sites in Si₃N₄. Where we compared them, HSE06's gaps of such cells lay from about 1.5 eV under measured ones (SiO₂ and AlN) to about 1 over (Nb₂O₅), so whether a level near an edge is in a real film's gap isn't settled.", "check_against_measurements": "In HSE06, eleven vertical levels in amorphous oxides were 0.9 eV from measured absorption, photoemission and detrapping energies (root mean square), which misses our bar of 0.6, though an absorption also has the attraction that these leave out. The error in a change was 1.2 eV, against 2.1 for predicting none. HSE06's thermodynamic levels in two silicate glasses failed against redox potentials in melts: under 80% of pairs were in order, and changes were worse than predicting none. A melt compensates each charge and these cells don't, and the errors follow the defect's charge, by about 1 eV for each unit.", "definitions": "A level is the Fermi level at which two relaxed charges are equal in energy, whatever barrier lies between them. A vertical level keeps the atoms of its first charge, and has no attraction between electron and hole. Each method's edges are its own highest filled and lowest empty levels of the same cell with nothing added. They can be tail states, and they and the film's own traps can lie on the miscoordinated atoms that a fast quench leaves. U is the level at which a charge gains an electron less that at which it loses one. It is given only at sites where every carrier is on or beside the defect, and the spin on the Ge changes in both steps with no bond between anions made or broken, so its mean needn't be the difference of the mean levels. A carrier counts as spread if under about half of it lies in a sphere of 15 atoms' volume. So small a cell can't hold a shallow, hydrogen-like state. A state with no unpaired electron is spin-restricted. Each method has its own state of each charge, which is the lowest that it found, except that one with a spread carrier has to be 0.7 eV lower to count, and one with a carrier trapped elsewhere 0.5 eV. Charges that weren't tried can be lower, as the film itself can trap further carriers. A bond is any contact within 0.45 Å of the covalent radii's sum that no third atom bridges at over 80°. Formation energies have the Fermi level at the method's own valence edge, and exchange atoms with Ge and hcp Hf. They leave out what the glass itself gained, where undoing the defect shows a gain. If the Ge held all the change, its formal valence would be the charge plus 4. An atom's spin or share is that in its Voronoi cell.", "charges_tried": ["+1", "0", "−1", "−2"], "site": "2 of 6", "place_angstrom": [4.91, 8.23, 5.99], "bonds_of_the_Hf_that_was_there_in_r2scan": "O at 2.04, O at 2.06, O at 2.08, O at 2.10, O at 2.16, O at 2.26 Å", "the_host_cells_atoms_by_number_of_bonds_in_r2scan": {"Hf": {"5": 1, "6": 17, "7": 2}, "La": {"6": 1, "7": 10, "8": 9}, "O": {"3": 13, "4": 55, "5": 2}}, "structure_before_relaxing_made_from_the_r2scan_host": {"lattice_angstrom": [[11.857, -0.414, -0.099], [-0.416, 11.596, -0.217], [-0.102, -0.222, 11.508]], "positions_angstrom": {"Hf1": [1.47, 8.93, 4.31], "Hf2": [7.55, 11.41, 9.26], "Hf3": [2.29, 0.39, 5.08], "Hf4": [8.25, 9.56, 6.83], "Hf5": [11.11, 3.63, 7.07], "Hf6": [2.68, 2.45, 7.59], "Hf7": [8.72, 3.78, 10.34], "Hf8": [5.84, 8.78, 2.05], "Hf9": [3.91, 6.33, 3.32], "Hf10": [2.47, 0.66, 10.66], "Hf11": [2.04, 5.89, 6.21], "Hf12": [1.35, 3.38, 4.1], "Hf13": [3.97, 5.89, 11.33], "Hf14": [1.48, 6.65, 9.42], "Hf15": [10.89, 9.5, 9.53], "Hf16": [10.26, 7.0, 11.41], "Hf17": [7.69, -0.51, 4.3], "Hf18": [4.22, 3.43, 1.7], "Hf19": [9.77, 8.72, 3.21], "La20": [5.21, -0.06, 6.84], "La21": [10.74, 7.18, 7.08], "La22": [10.96, 1.38, 10.07], "La23": [7.7, 6.03, 5.31], "La24": [7.95, 2.4, 7.23], "La25": [4.32, 0.1, 2.28], "La26": [1.73, 8.95, 0.97], "La27": [7.31, 5.66, 1.47], "La28": [10.96, 5.64, 3.89], "La29": [11.07, 0.12, 6.3], "La30": [4.85, 9.31, 10.22], "La31": [5.19, 2.8, 4.82], "La32": [0.51, 0.69, 2.02], "La33": [8.5, 10.74, 0.86], "La34": [9.25, 2.46, 13.62], "La35": [2.11, 9.68, 7.72], "La36": [7.42, 7.18, 9.24], "La37": [0.96, 4.46, 0.63], "La38": [5.74, 2.06, 10.44], "La39": [5.1, 4.9, 7.87], "O40": [9.47, 7.31, 1.72], "O41": [0.18, 6.56, 11.34], "O42": [2.83, 4.45, 7.37], "O43": [2.36, 5.15, 4.14], "O44": [7.68, 3.36, 12.08], "O45": [3.18, 9.29, 5.47], "O46": [6.01, 6.85, 7.01], "O47": [8.44, 7.58, 7.09], "O48": [0.46, 4.56, 5.57], "O49": [6.06, 12.42, 8.31], "O50": [9.37, 10.76, 10.06], "O51": [0.77, 7.41, 5.57], "O52": [10.29, 9.56, 7.52], "O53": [0.75, -0.14, 9.64], "O54": [4.74, 2.51, 7.17], "O55": [2.75, 0.4, 7.08], "O56": [2.85, 7.63, 10.77], "O57": [10.05, 2.2, 6.11], "O58": [8.96, -0.02, 7.62], "O59": [8.43, 0.64, 2.88], "O60": [0.64, 10.4, 5.58], "O61": [9.88, 5.11, 6.14], "O62": [6.47, 9.71, 5.75], "O63": [8.68, 4.9, 3.2], "O64": [0.57, 1.38, 4.38], "O65": [9.73, 7.69, 9.58], "O66": [5.12, 4.34, 0.11], "O67": [0.5, 8.48, 9.04], "O68": [8.51, 1.71, 10.03], "O69": [-0.65, 9.48, 0.07], "O70": [7.18, 9.48, 8.64], "O71": [-0.2, 3.97, 2.82], "O72": [-0.09, 8.36, 3.09], "O73": [9.03, 10.28, 4.98], "O74": [2.38, 5.06, 10.33], "O75": [3.85, 6.52, 5.47], "O76": [6.32, 11.29, 10.86], "O77": [8.59, 5.75, 10.93], "O78": [9.68, 7.43, 4.75], "O79": [12.14, 5.31, 7.94], "O80": [10.36, 10.38, 2.35], "O81": [3.57, -0.82, 9.81], "O82": [5.65, 10.54, 3.06], "O83": [0.52, 2.46, 7.78], "O84": [4.5, 9.31, 7.7], "O85": [6.87, 8.73, 0.28], "O86": [2.62, 2.49, 5.44], "O87": [9.87, 3.48, 8.65], "O88": [2.58, 7.15, 7.83], "O89": [4.27, 9.59, 1.01], "O90": [10.33, 0.79, 12.39], "O91": [1.82, 11.26, 0.56], "O92": [6.94, 0.99, 5.46], "O93": [1.8, 10.71, 3.19], "O94": [10.45, 3.43, 11.41], "O95": [7.0, 3.92, 9.13], "O96": [7.82, 9.27, 2.79], "O97": [5.08, 6.91, 1.48], "O98": [4.06, 1.74, 0.41], "O99": [5.15, 4.68, 3.15], "O100": [6.73, 4.14, 6.11], "O101": [5.57, 7.63, 3.92], "O102": [2.45, 2.71, 2.51], "O103": [5.44, 2.16, 2.59], "O104": [2.64, 7.91, 2.95], "O105": [3.31, 2.07, 9.43], "O106": [3.05, 5.3, 1.53], "O107": [5.27, 6.45, 9.89], "O108": [12.99, 1.82, -0.18], "O109": [3.8, 12.15, 4.46], "Ge110": [4.91, 8.23, 5.99]}}, "gap_in_hse06_ev": 5.18, "gap_in_r2scan_ev": 4.05, "levels": [{"charges": "+1/0", "above_valence_edge_in_hse06_ev": 0.42, "below_conduction_edge_in_hse06_ev": 4.76, "above_valence_edge_in_r2scan_ev": -0.23, "notes_on_hse06": ["Here the spin changes on the atoms beside the Ge, and hardly on the Ge itself."]}, {"charges": "0/−1", "above_valence_edge_in_hse06_ev": 4.43, "below_conduction_edge_in_hse06_ev": 0.75, "above_valence_edge_in_r2scan_ev": 3.5}, {"charges": "−1/−2", "above_valence_edge_in_hse06_ev": 3.16, "below_conduction_edge_in_hse06_ev": 2.02, "above_valence_edge_in_r2scan_ev": 2.33}, {"charges": "0/−2", "above_valence_edge_in_hse06_ev": 3.8, "below_conduction_edge_in_hse06_ev": 1.39, "above_valence_edge_in_r2scan_ev": 2.91}], "vertical_levels": [{"from_charge": "+1", "to_charge": "0", "above_valence_edge_in_hse06_ev": 2.12, "below_conduction_edge_in_hse06_ev": 3.07}, {"from_charge": "−1", "to_charge": "0", "above_valence_edge_in_hse06_ev": 1.72, "below_conduction_edge_in_hse06_ev": 3.46}, {"from_charge": "−1", "to_charge": "−2", "above_valence_edge_in_hse06_ev": 4.65, "below_conduction_edge_in_hse06_ev": 0.53}, {"from_charge": "−2", "to_charge": "−1", "above_valence_edge_in_hse06_ev": 1.16, "below_conduction_edge_in_hse06_ev": 4.02}], "u_by_charge_in_hse06_ev": {"−1": -1.27}, "states_in_hse06": [{"charge": "+1", "unpaired_electrons": 1, "carriers": "on or beside the defect", "lowest_of_the_charges_tried_at_fermi_levels": "below 0.42 eV", "formation_energy_in_r2scan_ev": 6.01, "correction_included_in_hse06_ev": -0.08, "bonds_of_the_added_Ge": "O at 1.77, O at 1.80, O at 1.83, O at 1.85, O at 1.88 Å", "atoms_with_most_spin": [{"atom": "O46", "spin": 0.63, "from_the_added_atom_angstrom": 1.8, "bonds": "Ge at 1.83, La at 2.53, La at 2.63 Å"}, {"atom": "O75", "spin": 0.31, "from_the_added_atom_angstrom": 1.9, "bonds": "Ge at 1.88, Hf at 2.19, Hf at 2.28 Å"}], "other_minima": [{"uncorrected_energy_over_this_in_hse06_ev": -0.28, "unpaired_electrons": 1, "carriers": "some trapped elsewhere in the film"}, {"uncorrected_energy_over_this_in_hse06_ev": 0.16, "unpaired_electrons": 1}, {"uncorrected_energy_over_this_in_hse06_ev": 0.37, "unpaired_electrons": 1}], "unpaired_electrons_tried_in_either_method": [1], "starts": {"HSE06": 4, "r²SCAN": 12}, "largest_force_ev_per_angstrom": 0.021, "relaxed_positions_of_atoms_that_moved_over_0.15_angstrom": {"La20": [5.29, -0.22, 6.74], "La23": [7.49, 6.22, 5.17], "La35": [1.91, 9.96, 7.86], "La36": [7.41, 7.29, 9.46], "O45": [3.12, 9.2, 5.71], "O46": [5.59, 7.05, 6.8], "O47": [8.19, 7.49, 7.16], "O62": [6.6, 9.93, 5.72], "O79": [12.27, 5.33, 7.83], "O84": [4.38, 9.3, 7.88], "O88": [2.7, 7.22, 7.72], "O97": [4.97, 6.97, 1.32], "O101": [5.96, 7.27, 3.51], "Ge110": [4.04, 8.02, 6.72]}}, {"charge": "0", "unpaired_electrons": 0, "lowest_of_the_charges_tried_at_fermi_levels": "above 0.42 eV and below 3.80 eV", "formation_energy_in_r2scan_ev": 5.78, "bonds_of_the_added_Ge": "O at 1.81, O at 1.81, O at 1.86, O at 1.88, O at 1.89 Å", "unpaired_electrons_tried_in_either_method": [0], "starts": {"HSE06": 2, "r²SCAN": 13}, "largest_force_ev_per_angstrom": 0.044, "relaxed_positions_of_atoms_that_moved_over_0.15_angstrom": {"La20": [5.31, -0.28, 6.72], "La23": [7.4, 6.31, 5.26], "La28": [10.78, 5.59, 3.95], "La35": [1.98, 9.9, 7.85], "O41": [0.15, 6.49, 11.19], "O43": [2.48, 5.08, 4.19], "O45": [3.19, 9.16, 5.75], "O46": [5.7, 7.02, 7.1], "O62": [6.64, 9.91, 5.71], "O79": [12.27, 5.33, 7.84], "O84": [4.39, 9.28, 7.91], "O88": [2.74, 7.17, 7.75], "O97": [4.97, 6.96, 1.37], "O100": [6.67, 4.3, 6.12], "O101": [5.95, 7.28, 3.57], "Ge110": [4.17, 7.91, 6.75]}}, {"charge": "−1", "unpaired_electrons": 1, "carriers": "on or beside the defect", "formation_energy_in_r2scan_ev": 9.28, "correction_included_in_hse06_ev": 0.21, "bonds_of_the_added_Ge": "O at 1.80, O at 1.80, O at 1.85 Å", "atoms_with_most_spin": [{"atom": "Ge110", "spin": 0.48}, {"atom": "O84", "spin": 0.12, "from_the_added_atom_angstrom": 1.8, "bonds": "Ge at 1.80, La at 2.44, La at 2.59, La at 2.60 Å"}, {"atom": "O75", "spin": 0.11, "from_the_added_atom_angstrom": 1.8, "bonds": "Ge at 1.85, Hf at 2.10, Hf at 2.26 Å"}], "unpaired_electrons_tried_in_either_method": [1], "starts": {"HSE06": 1, "r²SCAN": 14}, "largest_force_ev_per_angstrom": 0.021, "relaxed_positions_of_atoms_that_moved_over_0.15_angstrom": {"La20": [5.24, -0.21, 6.69], "La38": [5.65, 1.97, 10.32], "La39": [5.16, 4.78, 7.94], "O43": [2.65, 5.06, 4.29], "O45": [2.91, 9.83, 5.52], "O55": [2.59, 0.42, 7.12], "O60": [0.4, 10.42, 5.43], "O62": [6.64, 9.98, 5.76], "O75": [3.78, 6.88, 5.45], "O84": [4.41, 9.15, 7.71], "O97": [5.01, 6.96, 1.36], "O101": [6.01, 7.25, 3.56], "Ge110": [4.88, 8.07, 6.35]}}, {"charge": "−2", "unpaired_electrons": 0, "carriers": "on or beside the defect", "lowest_of_the_charges_tried_at_fermi_levels": "above 3.80 eV", "formation_energy_in_r2scan_ev": 11.61, "correction_included_in_hse06_ev": 0.55, "bonds_of_the_added_Ge": "O at 1.86, O at 1.87 Å", "unpaired_electrons_tried_in_either_method": [0, 2], "starts": {"HSE06": 2, "r²SCAN": 18}, "largest_force_ev_per_angstrom": 0.035, "relaxed_positions_of_atoms_that_moved_over_0.15_angstrom": {"Hf11": [2.19, 5.83, 6.09], "La20": [5.24, -0.2, 6.67], "La38": [5.5, 2.03, 10.13], "O42": [2.74, 4.49, 7.49], "O43": [2.19, 5.27, 3.96], "O45": [2.82, 9.95, 5.55], "O46": [6.04, 6.93, 7.15], "O55": [2.4, 0.47, 7.12], "O60": [0.31, 10.4, 5.34], "O62": [6.6, 9.9, 5.81], "O66": [5.03, 4.25, -0.04], "O75": [4.1, 5.8, 5.42], "O79": [11.94, 5.34, 8.11], "O97": [4.97, 6.93, 1.36], "O99": [5.18, 4.58, 2.99], "O101": [6.13, 7.17, 3.51], "O104": [2.84, 7.95, 3.14], "Ge110": [4.92, 8.18, 6.35]}}]}